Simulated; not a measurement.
{"formula": "CaAu10Zn2", "space_group": "Fmmm", "property": "Bader charges", "method": {"name": "r²SCAN, with Bader's analysis of the density", "program": "our DFT code", "known_error": "In our tests on over 100 crystals, our DFT code's and VASP's mean charges of an element differed by 0.01 e in the median, and by about 0.3 e at most, in perchlorates, where our DFT code's match a calculation with all the electrons."}, "notes": ["Sites are numbered by element in the order of the structure's list, and are given only where an element's atoms differ by 0.05 e or more.", "A Bader charge is not an oxidation state: in a salt it's usually smaller, and in an alloy it also counts how the atoms share the space.", "Our own script averages the atoms' charges, and gives any maximum of the density on a bond between two like atoms of a non-metal or metalloid to those atoms.", "Electrons between the atoms, as in an electride, count as an atom's unless the density has a maximum there.", "The values leave out spin–orbit coupling."], "structure": {"cell": {"a": 5.482, "b": 13.308, "c": 13.083}, "sites": [["Ca", "4a", 0, 0, 0], ["Au", "8e", 0.25, 0.25, 0], ["Au", "16m", 0, 0.1046, 0.3881], ["Au", "16m", 0, 0.1622, 0.1757], ["Zn", "8d", 0.25, 0, 0.25]], "relaxed_in": "r²SCAN", "starting_structure": "a calculated one from the Alexandria database"}, "values": {"mean_charges_e": {"Ca": 1.52, "Au": -0.27, "Zn": 0.6}, "charges_of_unlike_sites_e": {"Au1": -0.14, "Au2": -0.32, "Au3": -0.29}, "mean_basin_volumes_Å3": {"Ca": 13.8, "Au": 20.2, "Zn": 11.4}}, "ground_state": {"method": "r²SCAN", "program": "our DFT code", "energy_above_hull_meV_per_atom": 22, "magnetic_order": "none"}, "run_times": {"this_property": ["Our DFT code, r²SCAN single point with Bader charges (13 atoms, 384 k-points): 20 s on 16 vCPUs (AMD EPYC)."]}}